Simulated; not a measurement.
{"formula": "BaSiO3", "space_group": "C2/c", "property": "effective masses", "method": {"name": "r²SCAN without spin–orbit coupling or phonons, as the bare bands' conductivity masses, averaged over each edge's carriers at 300 K", "program": "The DFT code and BoltzTraP2 26.3.1", "known_error": "We have no test on bands as narrow as its holes', whose masses depend strongly on the functional, and whose real carriers often hop as small polarons, while in our tests the electrons' masses of 12 semiconductors were 8% off HSE06's."}, "notes": ["A carrier's mass is the harmonic mean over directions.", "The distance to the next band is the least at one k-point, among the states within 0.1 eV of the edge.", "Coordinates of k are in the reciprocal axes of the conventional cell.", "The remaining notes are on the crystal's structure and ground state.", "The gap in r²SCAN is typically 20 to 30% too narrow, by our tests."], "structure": {"cell": {"a": 12.977, "b": 7.513, "c": 11.343, "beta": 111.82}, "sites": [["Ba", "4c", 0.25, 0.25, 0], ["Ba", "8f", 0.0879, 0.2376, 0.4991], ["Si", "4e", 0, 0.8208, 0.25], ["Si", "8f", 0.1188, 0.463, 0.2466], ["O", "4e", 0, 0.3796, 0.25], ["O", "8f", 0.0448, 0.0763, 0.8826], ["O", "8f", 0.101, 0.316, 0.748], ["O", "8f", 0.125, 0.4121, 0.1128], ["O", "8f", 0.2145, 0.4122, 0.379]], "relaxed_in": "r²SCAN", "starting_structure": "a calculated one from the Alexandria database"}, "values": {"electron_mass_mₑ": 0.48, "electron_masses_by_direction_mₑ": {"at 2° from the normal to the ab plane": 0.52, "across that direction": 0.47}, "electron_density_of_states_mass_mₑ": 0.48, "effective_density_of_conduction_states_at_300_K_per_cm3": 8.3e+18, "conduction_bottom_at": "Γ", "distance_to_the_next_conduction_band_eV": 1.11, "hole_mass_mₑ": 14, "hole_masses_by_direction_mₑ": {"at 11° from c": 7.2, "along b": 21, "at 11° from the normal to the bc plane": 36}, "hole_density_of_states_mass_mₑ": 13, "effective_density_of_valence_states_at_300_K_per_cm3": 1.2e+21, "valence_top_at": "near k = (0, 0.4, 0)", "distance_to_the_next_valence_band_eV": 0.0}, "ground_state": {"method": "r²SCAN", "program": "dft", "energy_above_hull_meV_per_atom": 0, "magnetic_order": "none"}, "run_times": {"this_property": ["r²SCAN single point with band energies, 5 runs (30 atoms, 18 k-points): from 13 s (bands at 34 k-points) to 66 s (bands at 228 k-points) on 16 vCPUs, summing to 3.4 min.", "r²SCAN single point with band energies (30 atoms, 18 k-points, bands at 1 k-point): 11 s on 4 vCPUs (AMD EPYC).", "BoltzTraP2, band interpolation and Boltzmann transport (30 atoms, 9 bands, 474 irreducible k-points): 5 s on 4 vCPUs (AMD EPYC).", "Together these used 55 vCPU-minutes."]}}